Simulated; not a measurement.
{"formula": "CaLuAgS3", "space_group": "C2/m", "property": "refractive index and optical absorption", "method": {"name": "r²SCAN by independent particles, moved to HSE06's gap, without excitons, local fields, phonons or spin–orbit coupling", "program": "dft", "known_error": "In our tests on 54 crystals with direct gaps over 1.2 eV, it missed the refractive index measured below the gap by 3% on average, while Abbe numbers were about a quarter too high, and absorption near the edge was often only half the measured."}, "notes": ["The onsets share the error of HSE06's gap. In our tests on 80 compounds of Cu or Ag, HSE06 missed the measured gap by 0.35 eV on average, and was usually too narrow.", "Coordinates of k are in the reciprocal axes of the conventional cell.", "The remaining notes are on the crystal's structure and ground state.", "r²SCAN puts Cu's and Ag's filled d levels too high, so such a compound's gap is typically 0.6 to 1.1 eV too narrow, and can close."], "caution": "Some of these results are doubtful; see the notes after them.", "values": {"refractive_index_at_long_wavelengths": 2.47, "electronic_permittivity": 6.1, "refractive_index_at_589_nm": 2.63, "refractive_index_at_589_nm_by_polarisation": {"at 7° from a": 2.6, "along b": 2.63, "nearly perpendicular to the ab plane": 2.65}, "birefringence_at_long_wavelengths": 0.036, "birefringence_at_589_nm": 0.05, "abbe_number": null, "onset_of_direct_absorption_at_1_per_μm_eV": 2.68, "onset_above_band_gap_eV": 1.02, "onset_of_direct_absorption_at_10_per_μm_eV": 3.71, "direct_absorption_at_589_nm_per_μm": 0.1, "efficiency_of_an_ideal_solar_cell_0.5_μm_thick_by_direct_absorption_percent": 8.7}, "structure": {"cell": {"a": 16.907, "b": 3.833, "c": 8.185, "beta": 103.85}, "sites": [["Ag", "4i", 0.0245, 0, 0.7153], ["Ca", "4i", 0.3678, 0, 0.9279], ["Lu", "4i", 0.3344, 0, 0.411], ["S", "2a", 0, 0, 0], ["S", "2d", 0, 0.5, 0.5], ["S", "4i", 0.1716, 0, 0.3588], ["S", "4i", 0.1842, 0, 0.8262]], "relaxed_in": "r²SCAN", "starting_structure": "a calculated one from the Open Quantum Materials Database"}, "ground_state": {"method": "r²SCAN", "program": "dft", "energy_above_hull_meV_per_atom": 43, "magnetic_order": "none"}, "notes_on_the_results": {"notes": ["Every transition is moved up by 0.62 eV, which makes the least direct gap 1.71 eV, as in HSE06. The band gap in HSE06 is 1.66 eV, and without phonons nothing is absorbed between the two.", "The transition across r²SCAN's least direct gap, at the zone-boundary point k = (1, 0, 0), is weak: its Kane energy 2|p|²/m is 0.01 eV, as a mean over polarisations. The first transition at that point whose mean Kane energy is 1 eV or more lies 1.28 eV higher.", "Direct absorption that is under 1 per μm, but can still matter in a thick piece, begins at the least direct gap of 1.71 eV.", "Some polarisation reaches 1 per μm at 2.26 eV, and at 3.27 eV all of them do, a spread of 1.01 eV. The first polarisation lies along b and the last at 30° from a, 90° apart.", "Up to 9 eV, the mean ε₂, smoothed by 0.1 eV, has peaks of 7.4 at 5.4 eV and 8.0 at 7.3 eV.", "Light of 589 nm lies above the direct gap, so the index there is the real part of a complex one, which we haven't tested and which can change fast with the wavelength. The mean index rises by 0.1353 from 656 to 486 nm, for an Abbe number of 12.0, which doesn't count, since the crystal absorbs at or near those wavelengths.", "Sunlight (AM1.5G) offers 23.7 mA/cm² above the band gap of 1.66 eV, of which a film 500 nm thick on a mirror, with no reflection at its front, absorbs 7.1. With only the radiative loss of a perfect absorber with that gap, a film's efficiency would be 8.7%."]}, "run_times": {"this_property": ["HSE06 single point with band energies (12 atoms, 80 k-points, bands at 1 k-point): 43 s on 16 vCPUs (Intel Xeon).", "r²SCAN single point with independent-particle optics (12 atoms, 80 k-points, 141 bands, k·p interpolation between the k-points): 1.9 min on 4 vCPUs (Intel Xeon).", "r²SCAN single point with independent-particle optics (12 atoms, 80 k-points, 1 k-point for the optics, 38 empty bands): 40 s on 4 vCPUs (Intel Xeon).", "Together these used 22 vCPU-minutes."]}}